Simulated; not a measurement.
{"formula": "TiRhSb", "space_group": "F-43m", "property": "lattice thermal conductivity", "of": {"temperature_K": 600}, "method": {"name": "the phonons' Boltzmann equation with three-phonon, four-phonon and isotope scattering, and wave-like tunnelling between branches, on forces from r²SCAN", "program": "The DFT code, phono3py 4.13 and FourPhonon 1.3, with our own scripts for the force constants", "known_error": "In our test of r²SCAN near 300 K on 44 crystals that are bonded in three dimensions, it lay typically 13% above single crystals' measured values and 50% above polycrystals', and one in ten was off by a factor of 2."}, "notes": ["The crystal is taken as perfectly ordered, and any mixing of its elements on one kind of site, as in a solid solution, would usually lower the conductivity, and greatly if their masses differ widely.", "The conductivity is a mean over directions, for the perfect lattice as it is at 0 K, whether or not that survives to this temperature.", "The force constants were fitted to the forces in 78 randomly displaced supercells, with Born charges found by perturbation theory with r²SCAN.", "The strongest bonds set the cubic forces' share, which says little of a loosely held atom.", "The carriers' medians are weighted by the heat that each mode carries, and that of the free path needn't be the product of the other two. These medians follow whichever modes still carry the heat, so more scattering can raise them.", "Branches are counted from the lowest at each wavevector.", "The phonons' mesh has 4,913 wavevectors, and a listed mode's share of the heat is that of all its equivalent wavevectors together. The modes nearest Γ also stand for the longer waves that the mesh misses, so their shares, and those of the lowest frequencies, depend on the mesh.", "Tunnelling between branches is in the conductivity, and is left out of the shares of the heat and of the medians.", "The grains' walls are taken to scatter every phonon.", "Wavevectors q are in the reciprocal axes of the conventional cell.", "The values leave out spin–orbit coupling."], "caution": "The crystal's structure or ground state is in some doubt; see the notes after the results.", "values": {"conductivity_W_per_m_K": 10, "isotopically_pure_conductivity_W_per_m_K": 10, "conductivity_in_100_nm_grains_W_per_m_K": 6.2, "frequency_below_which_heat_is_carried_in_100_nm_grains_cm-1": {"50%": 86, "90%": 178}, "percent_of_heat_by_the_lowest_three_branches_in_100_nm_grains": 90, "lattice_thermal_diffusivity_mm2_per_s": 4.7, "isochoric_heat_capacity_MJ_per_m3_K": 2.15, "heat_carriers": {"median_free_path_nm": 49, "median_speed_km_per_s": 2.7, "median_lifetime_ps": 14, "percent_of_heat_capacity_that_carries_half_the_heat": 1.8}, "frequency_below_which_heat_is_carried_cm-1": {"50%": 70, "90%": 137}, "percent_of_heat_by_frequency_cm-1": {"0 to 20": 12, "20 to 40": 14, "40 to 60": 16, "60 to 80": 17, "80 to 100": 16, "100 to 120": 12, "120 to 140": 4, "140 to 160": 3, "160 to 180": 0, "180 to 200": 3, "over 200": 3}, "percent_of_heat_by_branch": {"1": 27, "2": 31, "3": 35, "4": 3, "5": 1, "6": 1, "7 to 9": 2}, "modes_that_carry_the_most_heat": [{"branch": 3, "at": "q = (1/17, 1/17, 1/17)", "equivalent_wavevectors": 8, "frequency_cm-1": 31, "speed_km_per_s": 5.5, "lifetime_ps": 76, "percent_of_heat": 4.8}, {"branch": 1, "at": "q = (1/17, 1/17, 1/17)", "equivalent_wavevectors": 8, "frequency_cm-1": 15, "speed_km_per_s": 2.7, "lifetime_ps": 240, "percent_of_heat": 3.8}, {"branch": 2, "at": "q = (1/17, 1/17, 1/17)", "equivalent_wavevectors": 8, "frequency_cm-1": 15, "speed_km_per_s": 2.7, "lifetime_ps": 240, "percent_of_heat": 3.8}, {"branch": 3, "at": "q = (2/17, 2/17, 0)", "equivalent_wavevectors": 12, "frequency_cm-1": 49, "speed_km_per_s": 5.2, "lifetime_ps": 39, "percent_of_heat": 2.6}, {"branch": 3, "at": "q = (3/17, 1/17, 1/17)", "equivalent_wavevectors": 24, "frequency_cm-1": 57, "speed_km_per_s": 5.1, "lifetime_ps": 21, "percent_of_heat": 2.6}, {"branch": 1, "at": "q = (2/17, 0, 0)", "equivalent_wavevectors": 6, "frequency_cm-1": 19, "speed_km_per_s": 2.8, "lifetime_ps": 200, "percent_of_heat": 2.4}, {"branch": 2, "at": "q = (2/17, 0, 0)", "equivalent_wavevectors": 6, "frequency_cm-1": 19, "speed_km_per_s": 2.8, "lifetime_ps": 200, "percent_of_heat": 2.4}, {"branch": 3, "at": "q = (2/17, 0, 0)", "equivalent_wavevectors": 6, "frequency_cm-1": 34, "speed_km_per_s": 5.3, "lifetime_ps": 43, "percent_of_heat": 1.8}], "heat_capacity_weighted_anharmonic_linewidth_percent_of_frequency": 0.79, "cubic_forces_at_classical_thermal_displacements_percent_of_harmonic": 20, "four_phonon_percent_of_heat_carrying_phonons_scattering": 8, "tunnelling_percent_of_conductivity": 1}, "structure": {"cell": {"a": 6.105}, "sites": [["Ti", "4a", 0, 0, 0], ["Rh", "4c", 0.25, 0.25, 0.25], ["Sb", "4b", 0.5, 0.5, 0.5]], "relaxed_in": "r²SCAN", "starting_structure": "a calculated one from the Materials Cloud three-dimensional crystals database, as copied in the data set Massive Atomic Diversity"}, "ground_state": {"method": "r²SCAN", "program": "dft", "energy_above_hull_meV_per_atom": 0, "magnetic_order": "none"}, "notes_on_the_results": {"notes": ["The conductivity would be 10% higher without four-phonon scattering, and 4% lower in the relaxation-time approximation.", "Our own correction for the longest sound waves, which phono3py's mesh samples poorly, gives 9% of the conductivity.", "By the fitted force constants, the lowest optical mode at Γ is 207 cm⁻¹, with 55% of its kinetic energy on Sb, 26% on Rh and 19% on Ti; and the lowest mode of the waves that double the cell, at L, is 98 cm⁻¹, moving the atoms mostly across the wavevector, with 49% of its kinetic energy on Sb and 48% on Rh.", "A separate calculation of its harmonic spectrum, by frozen waves, found no imaginary mode at its own wavevectors.", "The remaining notes are on the crystal's structure and ground state.", "Without spin–orbit coupling, a narrow gap in r²SCAN of a compound of Sb, Te, Hg or Tl can be too wide as well as too narrow."]}, "run_times": {"this_property": ["Drawing of randomly displaced supercells: 1 s on 4 vCPUs (AMD EPYC).", "r²SCAN single point, 76 runs: from 12 s (18 atoms, 24 k-points) to 40 s (30 atoms, 16 k-points) on 4 vCPUs (AMD EPYC), summing to 33 min.", "r²SCAN single point, 6 runs (30 atoms): from 15 s (18 k-points) to 27 s (36 k-points) on 16 vCPUs (AMD EPYC), summing to 2.0 min.", "r²SCAN DFPT permittivity and Born charges with their ground state (3 atoms, 7×7×7 k-mesh, further k-points of its own for the field's response): 9 s on 4 vCPUs (AMD EPYC).", "phono3py and FourPhonon, phonon Boltzmann transport with three-phonon scattering and randomly sampled four-phonon processes, after a fit of force constants to given forces (3 atoms, 4,913 three-phonon q-points): 73 s on 16 vCPUs (Intel Xeon).", "Together these used 3.1 vCPU-hours."]}}